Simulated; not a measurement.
{"property": "core-level binding energies and their shifts (XPS)", "surface": "bare Ir(111)", "species": "Cl2 (chlorine), after a reaction on the surface. It is split into 2 × Cl (bonded to the surface's Ir). Within the adsorbate 1 Cl–Cl bond opened.", "structure_from": "r²SCAN+rVV10 in our DFT code relaxed it, after a search with a learned potential. That search was for the whole adsorbate and met this product on the way, so other products may lie lower, and the barrier to it wasn't calculated. In that functional it lies at -3.85 eV from the clean slab and the free adsorbate.", "series": ["Core levels of the products of the adsorption of the halogens on bare Ir(111), changing the halogen", "Core levels of the products of the adsorption of chlorinating gases on bare Ir(111), changing the gas", "Core levels of the products of the adsorption of Cl2 on the close-packed faces of bare metals, changing the metal"], "slab": "The slab was cut from the bulk crystal, with 4 atomic layers. The lowest 2 are held at the bulk's places. Here its cell has 64 Ir and 2 Cl in all, on 1.02 nm², which makes 0.98 of the added species per nm².", "definition": "A binding energy is the energy that takes one electron out of that atom's core shell, with the other electrons relaxed and the nuclei held, as in the main line of an X-ray photoelectron spectrum (XPS). It counts from the Fermi level. For a shift from a gas, the clean face's work function is added. A shift is this line less the other, so that a positive one is a higher binding energy. Its initial-state part is the change in the depth of the shell's Kohn–Sham level without a hole, and its final-state part is the rest, which is negative where the hole is better screened. Satellites, multiplets and vibrations are left out.", "method": "Plane-wave PAW DFT in VASP 6.6.1, in r²SCAN, RPBE and PBEsol, all on that one structure, with a cutoff of 450 eV, real-space projectors, Gaussian smearing of 0.15 eV, a shifted 3×3 mesh, and the Coulomb kernel cut off across the vacuum. The PAW files are Ir and Cl_GW. Each energy is the difference of two self-consistent total energies, with and without the hole (ΔSCF). The hole is spherical and has no spin, and the rest of the core is frozen. The runs have no spin. The electron goes to the Fermi level. Our own classical correction, for a charge and its mirror image with the calculated dipole, takes out the repulsion of the hole's periodic images. Charges are Bader's, from critic2, and count the hole's own. They're only a rough guide to a shift, since a hole makes its atom's basin swell, and the border between two atoms of one element moves easily. So a species' gain of Bader electrons overstates what the hole draws from the slab, most of all where its atom is bonded to the surface. A bond here is a distance within about 0.4 Å of the sum of two covalent radii.", "scale": "The calculation gives only differences, so each functional is made to match one measured line of each element, which no shift depends on: Cl 2p3/2 at 207.39 eV in HCl gas (as given by Beach, 1985); Ir 4f7/2 at 60.8 eV from the Fermi level in iridium (as given by the X-Ray Data Booklet).", "known_errors": "Our lab check was on faces of metals, clean and with atoms or small molecules. r²SCAN missed 19 measured shifts of the substrate's own top atoms by 0.07 eV on average, or 20% of their mean size (RPBE by 0.06 eV and PBEsol by 0.06 eV), and by 0.1 at most, and had the right sign in 15 of the 15 of 0.2 eV or more. It missed 34 binding energies by 0.20 eV on average, or 0.05% (RPBE by 0.26 eV and PBEsol by 0.27 eV), and by 0.7 at most. In a change of those from one species or surface to another it missed by 0.29 eV, or 23% of the changes' mean size. That met our own marks. On the molecules by which we chose the PAW files, r²SCAN's shifts differed on average from those of all-electron PySCF, whose whole core relaxes, by 0.09 eV for Cl (3%; 7 molecules; 0.03 eV in the final-state part alone). No all-electron calculation has tested the frozen core of Ir. In tests on Al, Cu or Ru, a line moved by 0.02 eV on average and 0.07 at most with the holes twice as far apart, at the same coverage (6 holes, in PBEsol); by 0.01 eV on average and 0.02 at most with a finer k-mesh (6 holes, in PBEsol); by 0.04 eV on average and 0.14 at most with a cutoff of 600 eV and exact projectors (6 holes, in r²SCAN). At the top of a tall species the holes' distance moved one by 0.11 eV. No thicker slab of a metal was tested. No shift of a surface species from a free molecule was checked against measurements, and such a one also has the error of the face's vacuum level. The lines are for this coverage, and include the field of the species in the other cells. In three PBEsol tests outside metals, a quarter of the coverage moved a line by 0.14 to 0.37 eV, or 14 to 27% of the species' change to the vacuum level. A line also depends on its structure: bonds 0.02 Å shorter moved one molecule's Hf 4f by 0.22 eV.", "substrate": {"about": "Its own lines are of a hole in a supercell of 64 atoms of the bulk crystal, at the slab's calculated lattice. The scales' crystals have lattices of their own, so even a pure metal's line can differ a little from the one that sets its scale.", "binding_energy_eV": {"Ir 4f7/2": {"r²SCAN": 60.81, "RPBE": 60.81, "PBEsol": 60.81}}, "clean_face's_work_function_eV": {"r²SCAN": 5.56, "RPBE": 5.35, "PBEsol": 5.64}, "work_function_with_the_species_in_r²SCAN_eV": 5.23}, "lines": [{"line": "Cl 2p3/2", "atom": "Cl1", "which_is": "Cl, bonded to 3 Ir of the surface", "atoms_like_it_with_itself": 2, "bond_lengths_ang": {"surface Ir": [2.48, 2.49, 2.49]}, "height_over_the_clean_face's_outermost_heavy_atom_ang": 1.9, "binding_energy_eV": {"r²SCAN": 198.79, "RPBE": 198.88, "PBEsol": 198.92}, "shifts": [{"from": "free Cl2's Cl bonded to Cl", "eV": {"r²SCAN": -3.57, "RPBE": -3.6, "PBEsol": -3.34}, "initial-state_part_in_r²SCAN_eV": 0.56, "final-state_part_in_r²SCAN_eV": -4.13}], "in_r²SCAN": {"bader_charge_without_and_with_the_hole_e": [-0.36, 0.01], "species'_gain_of_bader_electrons_with_the_hole": 0.65, "correction_for_the_hole's_images_already_included_eV": -0.01}}, {"line": "Ir 4f7/2", "atom": "Ir2", "which_is": "surface Ir bonded to 9 Ir, and to Cl of the species", "atoms_like_it_with_itself": 6, "bond_lengths_ang": {"Ir": "2.63 to 2.79", "species Cl": [2.48]}, "height_over_the_clean_face's_outermost_heavy_atom_ang": 0.0, "binding_energy_eV": {"r²SCAN": 60.46, "RPBE": 60.46, "PBEsol": 60.48}, "shifts": [{"from": "the substrate's own line", "eV": {"r²SCAN": -0.35, "RPBE": -0.35, "PBEsol": -0.33}, "initial-state_part_in_r²SCAN_eV": -0.35, "final-state_part_in_r²SCAN_eV": 0.0}], "in_r²SCAN": {"bader_charge_without_and_with_the_hole_e": [0.04, -0.11], "range_of_the_like_atoms'_initial-state_shifts_from_this_one_eV": [-0.07, 0.02], "correction_for_the_hole's_images_already_included_eV": 0.0}}], "agreement_of_the_functionals": {"shifts_whose_sign_they_agree_on": 2, "shifts_whose_sign_they_disagree_on": 0, "their_mean_span": "0.14 eV, or 7% of the shifts' mean size"}, "clean_face's_top_atoms'_binding_energies_in_r²SCAN_eV": ["Ir bonded to 9 Ir, 0.0 Å deep: 60.34", "Ir bonded to 12 Ir, 2.2 Å deep: 60.96"], "structure": {"about": "In Å, with z along the outward normal. The atoms with lines are numbered, and the rest of the species and the slab's nearest atoms follow.", "cell_ang": [[10.844, 0.0, 0.0], [-5.422, 9.391, 0.0], [0.0, 0.0, 19.0]], "atoms": ["Cl1 0.00 0.00 0.00", "Ir2 1.38 0.80 -1.89", "Cl -4.06 -2.35 0.01", "Ir -2.71 -1.56 -1.90", "Ir 0.01 -1.62 -1.89", "Ir -1.41 0.82 -1.89", "Ir -4.07 -3.97 -1.89", "Ir -5.47 -1.54 -1.88", "Ir 2.68 1.55 -4.06", "Ir 2.72 3.12 -1.92", "Ir 4.06 0.80 -1.91", "Ir 1.35 -0.78 -4.09", "Ir -0.01 1.56 -4.09", "Ir 2.72 -1.59 -1.92", "Ir -0.02 3.15 -1.92"]}, "run_times": ["the ground state of a slab in VASP, in PBEsol and then RPBE and then r²SCAN (66 atoms): 2,930 s on 16 vCPUs (AMD EPYC).", "a core hole of a slab in VASP, in PBEsol and then RPBE and then r²SCAN, 2 runs (66 atoms): 1,882 to 2,059 s each on 16 vCPUs (AMD EPYC, Intel Xeon)."]}